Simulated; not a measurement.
{"formula": "Ni2HfGe", "space_group": "Cmcm", "property": "electric field gradients and quadrupole couplings", "method": {"name": "r²SCAN", "program": "our DFT code", "known_error": "In our tests on 74 crystals, 83 quadrupole couplings of various elements lay typically 10% from the measured ones, and within 25% four times in five, though small ones can be far off."}, "notes": ["The gradients are for atoms at rest. Vzz is the tensor's principal value of largest size. A coupling is the size of eQVzz/h, for the isotope's tabulated quadrupole moment Q (Stone, IAEA, INDC(NDS)-0833, 2021).", "Spin–orbit coupling is left out, which can move the gradients at and beside Hf. In our tests it moved some heavy elements' by next to nothing, and Bi's in Bi₂Se₃ by over half.", "The gradient at Ni is less sure than the known error says. In our repeats of gradients over 0.3 × 10²¹ V/m² that passed our other checks, our DFT code's and VASP's sizes differed by over a quarter at 17 of 48 sites of Ni and 12 of 44 of Ir, against 4% of all others."], "caution": "Some of these results are doubtful; see the notes after them.", "values": {"sites": {"Ni": {"Vzz_1e21_V_per_m2": -2.08, "asymmetry": 0.69, "isotope": "61Ni", "quadrupole_coupling_size_MHz": 8.13, "highest_NQR_line_MHz": 4.37}, "Hf": {"Vzz_1e21_V_per_m2": -7.31, "asymmetry": 0.26, "isotope": "177Hf", "quadrupole_coupling_size_MHz": 596, "highest_NQR_line_MHz": 127}, "Ge": {"Vzz_1e21_V_per_m2": 3.06, "asymmetry": 0.42, "Vzz_axis": "along c", "isotope": "73Ge", "quadrupole_coupling_size_MHz": 14.5, "highest_NQR_line_MHz": 2.38}}}, "structure": {"cell": {"a": 3.625, "b": 9.54, "c": 6.476}, "sites": [["Ni", "8f", 0, 0.1292, 0.0551], ["Hf", "4c", 0, 0.4434, 0.25], ["Ge", "4c", 0, 0.7272, 0.25]], "relaxed_in": "r²SCAN", "starting_structure": "a calculated one from the Alexandria database"}, "ground_state": {"method": "r²SCAN", "program": "our DFT code", "energy_above_hull_meV_per_atom": 69, "magnetic_order": "none"}, "notes_on_the_results": {"notes": ["By Löwdin's projections, Ge's p orbital along the axis of Vzz holds 1.11 electrons, and the two across it 1.13 each on average. These counts move charge from anions to cations, so they compare only between sites with like neighbours, and to about 0.03 electron. In our tests an imbalance of under 0.2 electron followed the gradient poorly.", "At Ni and Hf, a coarser mesh of k-points may change the gradient by up to a quarter, or by 0.04 × 10²¹ V/m² where it is small."]}, "run_times": {"this_property": ["Our DFT code, r²SCAN single point with electric field gradients, 2 runs (8 atoms): 20 s (1,800 k-points) and 35 s (3,888 k-points) on 16 vCPUs (AMD EPYC).", "Our DFT code, r²SCAN single point (8 atoms, 800 k-points): 48 s on 4 vCPUs (AMD EPYC).", "Together these used 18 vCPU-minutes."]}}